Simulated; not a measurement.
{"formula": "Ba6Pt2Au", "space_group": "P-31m", "property": "one free layer's structure and bands, and the energy to peel it off the crystal", "method": {"name": "r²SCAN+rVV10", "program": "dft", "known_error": "Layers with moments or a Hubbard U are all but untested against measurement, and in our tests of r²SCAN+rVV10 on others its exfoliation energies lay within the wide scatter of measurements for three crystals and 35% under the one measurement for a fourth, and of gapless layers only graphene has been compared, whose work function it put 0.3 eV too low."}, "notes": ["The layer's values leave out spin–orbit coupling.", "r²SCAN can give a metal moments that the real one lacks, so the layer's may be false, and so may the bands that it has with them.", "The layer was relaxed with about 14 Å of vacuum between its images, keeping its symmetry, and wasn't tested for distortions or unstable vibrations. Its cell is converged to about 0.3% by its stress, with any steps made between relaxations in fixed cells.", "The space group and the ground state are the bulk crystal's, as are the sizes of the errors in the later notes, though their warnings about the method hold for the layer too."], "caution": "Some of these results are doubtful; see the notes after them.", "values": {"exfoliation_energy_meV_per_Å2": 31.6, "exfoliation_energy_meV_per_atom": 192, "layer_band_gap_eV": 0.0, "layer_states_at_fermi_level_per_eV_per_atom": 0.79, "layer_work_function_eV": 2.65, "layer_magnetic_order": "ferromagnetic", "layer_net_moment_μB_per_formula_unit": 0.87, "layer_thickness_between_outermost_nuclei_Å": 3.33, "layer_strain_when_freed_percent": 0.6, "layer_spacing_in_the_crystal_Å": 7.55, "shortest_contact_between_layers_Å": 4.8}, "structure": {"free_layer": {"layer_group_in_its_standard_setting": "p-31m", "cell": {"a": 8.006, "b": 8.006, "gamma": 120.0}, "columns": ["element", "x", "y", "height_Å"], "atoms": [["Ba", 0.0, 0.3454, -1.663], ["Ba", 0.3454, 0.0, -1.663], ["Ba", 0.6546, 0.6546, -1.663], ["Ba", 0.0, 0.6546, 1.663], ["Ba", 0.3454, 0.3454, 1.663], ["Ba", 0.6546, 0.0, 1.663], ["Pt", 0.3333, 0.6667, 0.0], ["Pt", 0.6667, 0.3333, 0.0], ["Au", 0.0, 0.0, 0.0]], "relaxed_in": "r²SCAN+rVV10"}, "bulk_crystal": {"cell": {"a": 7.957, "c": 7.546}, "sites": [["Ba", "6k", 0.3461, 0, 0.2265], ["Pt", "2c", "1/3", "2/3", 0], ["Au", "1a", 0, 0, 0]], "relaxed_in": "r²SCAN+rVV10", "starting_structure": "a calculated one from the Alexandria database"}}, "ground_state": {"method": "r²SCAN+rVV10", "program": "dft", "energy_above_hull_meV_per_atom": 5, "magnetic_order": "none"}, "notes_on_the_results": {"notes": ["Those differ slightly, which adds to the error of any difference between the runs, and can by itself fail a check.", "Unlike the crystal, the free layer has moments, from a start with parallel spins, which alone was tried.", "The shortest contact between the crystal's layers is Ba–Ba, which may be partly a chemical bond, unlike those in the van der Waals crystals of our tests."]}, "run_times": {"this_property": ["r²SCAN+rVV10 single point, 5 runs (9 atoms, 441 k-points): 9 to 27 s each on 16 vCPUs (AMD EPYC), summing to 85 s.", "r²SCAN+rVV10 single point (9 atoms, 49 k-points, cell with vacuum): 55 s on 4 vCPUs (AMD EPYC).", "r²SCAN+rVV10 single point, 3 runs (9 atoms, 49 k-points, spin-polarised, cell with vacuum): 53 to 59 s each on 16 vCPUs (AMD EPYC), summing to 2.8 min.", "r²SCAN+rVV10 relaxation in a fixed cell, 3 runs (9 atoms, 49 k-points, spin-polarised, cell with vacuum, 4 steps): 97 s to 2.1 min each on 16 vCPUs (AMD EPYC), summing to 5.4 min.", "r²SCAN+rVV10 single point with band energies (9 atoms, 49 k-points, bands at 35 k-points, spin-polarised, cell with vacuum): 52 s on 16 vCPUs (AMD EPYC).", "Together these used 2.9 vCPU-hours."]}}